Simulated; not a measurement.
{"formula": "ZrCu2Zn10", "space_group": "Fmmm", "property": "relaxed structure and formation energy", "method": {"name": "r²SCAN", "program": "dft", "known_error": "On alloys and other crystals with few anions or none in our tests, it missed measured formation enthalpies by 0.05 eV per atom and volumes by 1.5% on average. Its competing phases and elements may have used any of our builds. Put on one zero, their energies agreed within 0.13 meV per atom in nine of ten, but about one magnetic run in fifty ended in another state."}, "notes": ["A learned potential took the relaxation's first steps, and DFT finished it. No distortion of lower symmetry was looked for, except any that an order of spins or orbitals brings, so the crystal may be unstable against one.", "The hull is built from a list of measured and predicted phases of these elements, in the same method. Most of those were relaxed by a learned potential and then loosely by DFT, which in a few left the potential's cell as it was.", "In our tests the cohesive energies of 22 transition metals missed by 0.4 eV per atom on average, and a compound carries its elements' errors in proportion.", "The states at the Fermi level are averaged over about 0.1 eV.", "A label such as Zn1 counts that element's sites, in the structure's order.", "The formation energy is relative to ω-Zr (lower in r²SCAN than its usual form), fcc Cu and hcp Zn.", "Our list of phases has no other structure of this formula, so none was compared."], "values": {"formation_energy_eV_per_atom": -0.183, "energy_above_hull_meV_per_atom": 3, "cohesive_energy_eV_per_atom": 2.35, "band_gap_eV": 0.0, "states_at_fermi_level_per_eV_per_atom": 0.24, "unenhanced_sommerfeld_coefficient_mJ_per_K2_per_mol_of_atoms": 0.57, "density_g_per_cm3": 7.89, "volume_Å3_per_atom": 14.13, "magnetic_order": "none", "dimensions_of_bonding": 3, "is_polar": false, "nearest_neighbours_Å": {"Cu–Zn": 2.47, "Zn–Zn": 2.49, "Zr–Zn": 2.99}, "neighbours": {"Zr": "16 Zn (4 at 2.99, 8 at 3.09 and 4 at 3.28 Å) and 4 Cu at 3.28 Å", "Cu": "8 Zn (4 at 2.47 and 4 at 2.57 Å), 2 Cu at 2.49 Å and 2 Zr at 3.28 Å [icosahedron]", "Zn1": "10 Zn (2 at 2.49, 4 at 2.53 and 4 at 2.67 Å) and 2 Zr at 3.28 Å [icosahedron]", "Zn2": "2 Cu at 2.47 Å, 8 Zn at 2.53 to 2.85 Å and 2 Zr at 3.09 Å [distorted icosahedron]", "Zn3": "2 Cu at 2.57 Å, 11 Zn at 2.61 to 3.15 Å and 1 Zr at 2.99 Å"}, "lowest_mixture_of_other_formulas": [{"formula": "ZrCu3Zn9", "space_group": "C2/m", "share_of_atoms": 0.5, "formation_energy_eV_per_atom": -0.195, "structure_is_by_analogy": true}, {"formula": "ZrCuZn11", "space_group": "C2/m", "share_of_atoms": 0.5, "formation_energy_eV_per_atom": -0.177, "structure_is_from": "Alexandria"}], "energy_above_that_mixture_meV_per_atom": 3}, "structure": {"cell": {"a": 4.986, "b": 12.133, "c": 12.144}, "sites": [["Zr", "4a", 0, 0, 0], ["Cu", "8e", 0.25, 0.25, 0], ["Zn", "8d", 0.25, 0, 0.25], ["Zn", "16m", 0, 0.1087, 0.3951], ["Zn", "16m", 0, 0.1776, 0.1705]], "relaxed_in": "r²SCAN", "before_relaxation": {"source": "a calculated one from the Alexandria database", "space_group": "Fmmm", "cell": {"a": 5.09, "b": 12.266, "c": 12.309}, "sites": [["Zr", "4a", 0, 0, 0], ["Cu", "8e", 0.25, 0.25, 0], ["Zn", "8d", 0.25, 0, 0.25], ["Zn", "16m", 0, 0.1082, 0.3952], ["Zn", "16m", 0, 0.1771, 0.1704]]}}, "notes_on_the_results": {"notes": ["The relaxed crystal is itself among the listed phases, one from Alexandria.", "No lower state came from starting with parallel or opposed spins."]}, "run_times": {"relaxation_and_ground_state": ["The learned potential PET-MAD, first guess at the structure, which DFT may not use (13 atoms): 9 s on 4 vCPUs (Intel Xeon).", "r²SCAN single point, 6 runs (13 atoms): from 14 s (45 k-points, spin-polarised) to 24 s (160 k-points, spin-polarised, light settings) on 4 vCPUs (AMD EPYC), summing to 1.8 min.", "r²SCAN single point, 5 runs: from 11 s (13 atoms, 500 k-points) to 38 s (26 atoms, 96 k-points, spin-polarised, light settings) on 16 vCPUs (AMD EPYC), summing to 1.7 min.", "r²SCAN relaxation, 2 runs (13 atoms, 5 steps): 15 s (256 k-points) and 22 s (500 k-points) on 16 vCPUs (AMD EPYC).", "r²SCAN single point with band energies (13 atoms, 256 k-points, bands at 224 k-points): 14 s on 16 vCPUs (AMD EPYC).", "Together these used 48 vCPU-minutes."]}}